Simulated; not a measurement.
{"formula": "Ba2NdRuO6", "space_group": "C2/m", "property": "magnetic ordering temperature, exchange couplings and magnons", "method": {"name": "r²SCAN linear response, with a classical Monte Carlo", "program": "Our DFT code and UppASD 6.0.2", "known_error": "On insulators it came within a fifth of the measured ordering temperature for 10 of 16 in our first test, but within a quarter for only 3 of 11 in a second, where it gave 0.5 to 5 times the measured one."}, "notes": ["These values belong to the calculated collinear order, which may well not be the real one, and another order would have others.", "The spins are turned slightly, with all the electrons free to relax, and the energy is mapped on E = −Σ J e·e over pairs of unit vectors, so a positive J favours parallel spins.", "The response is on a k-mesh of 64 points, with 212 empty bands and a smearing of 0.05 eV.", "The model leaves out anisotropy, which can hold a collinear order against a small gain.", "The Curie–Weiss temperature is much rougher than an ordering temperature, and can have the wrong sign where couplings compete.", "A coupling's neighbours are the number of such pairs that an atom of its first site has, on average.", "With the same couplings, quantum spins S would have mean-field and Curie–Weiss temperatures (S + 1)/S times as large as these classical ones.", "An element's sites are numbered as they come in the structure.", "The remaining notes are on the crystal's structure and ground state.", "Nd is calculated as trivalent, with its 4f electrons held in the core, so their moment and levels are left out. Its PAW file is pslibrary's, regenerated with an added f projector that was set by agreement with VASP.", "r²SCAN can choose the wrong magnetic order, or give one to a crystal that really has none."], "caution": "Some of these results are doubtful; see the notes after them.", "structure": {"cell": {"a": 10.4, "b": 5.999, "c": 6.043, "beta": 125.31}, "sites": [["Ba", "4i", 0.2487, 0, 0.7468], ["Nd", "2a", 0, 0, 0], ["Ru", "2d", 0, 0.5, 0.5], ["O", "4i", 0.2716, 0, 0.228], ["O", "8j", 0.0227, 0.2699, 0.2951]], "relaxed_in": "r²SCAN", "starting_structure": "a calculated one from the Materials Project"}, "values": {"neel_temperature_without_4f_moments_K": null, "mean_field_temperature_without_4f_moments_K": null, "curie_weiss_temperature_without_4f_moments_K": -218, "model_keeps_the_order": false, "magnon_bandwidth_meV": null, "mean_spins_with_what_they_induce_μB": {"Ru": 2.91}, "chief_couplings": [{"pair": "Ru–Ru", "distance_Å": 6.0, "neighbours": 6, "spins": "67% opposed", "J_meV": -4.84}, {"pair": "Ru–Ru", "distance_Å": 6.02, "neighbours": 4, "spins": "half opposed", "J_meV": -4.86}, {"pair": "Ru–Ru", "distance_Å": 6.04, "neighbours": 2, "spins": "opposed", "J_meV": -3.88}]}, "ground_state": {"method": "r²SCAN", "program": "our DFT code", "energy_above_hull_meV_per_atom": 0, "magnetic_order_without_4f_moments": "antiferromagnetic"}, "notes_on_the_results": {"notes": ["In this calculation it is an insulator. The moments on O1 (0.10 μB) and O2 (0.10 μB) count as induced, and not as spins. The 4f spins of Nd are left out, since those electrons are held in the core. So these results are for the other spins alone. In the real crystal the 4f spins couple to those, which can change the order, its temperature and its magnons, most where the other spins' own couplings are weak.", "All of one atom's couplings add up to: Ru +12.1 meV. In such a sum each counts as positive where it favours this order. The model fades them out between 7 and 14 Å, and each sum is of the faded ones, though the chief couplings are given whole. Pairs that the crystal's symmetry relates have different couplings in this order, which no Heisenberg model on a rigid lattice would give. The couplings are therefore averaged, and then add up to: Ru +17.2 meV. In the model, parallel spins lie 37 meV per spin above this order, with the structure held.", "Cooled in UppASD, the model ends in another collinear order, 2.4 meV per spin below this order. That gain is 21.8% of the cooled state's energy. In that state the Ru–Ru pairs at 6.00 Å that are parallel in this order have a mean cosine of −1.00, and the Ru–Ru pairs at 6.02 Å that are parallel in this order have a mean cosine of −1.00. That is for the averaged couplings. With those that were calculated, a small turn lowers this order's energy markedly, so a canted state or another order may lie lower.", "In a classical Monte Carlo (UppASD) the cooled state orders at 45 K, against 85 K in mean field. Since that state isn't the collinear order that was calculated, neither of its temperatures is given as a value. Couplings from small turns may not hold so far from the calculated order, so they suggest only that turning some spins would lower it.", "In our tests this response put near neighbours' couplings up to about 4 meV too far in favour of the order that it started from. With couplings as weak as these, that can decide whether the order is stable, and raise its temperature and its magnons' energies and speeds.", "The remaining notes are on the crystal's structure and ground state.", "Without a U, the gap in r²SCAN of a compound with moments on an open d shell can be several times too narrow.", "The ground state leaves out spin–orbit coupling, which is strong on Ru, and can change or remove the moments, and with them the order and any gap."]}, "run_times": {"this_property": ["Our DFT code, r²SCAN single point (20 atoms, 60 k-points, spin-polarised, light settings): 13 s on 16 vCPUs (AMD EPYC).", "Our DFT code, r²SCAN single point with exchange couplings (20 atoms, 64 k-points, spin-polarised): 3.9 min on 16 vCPUs (AMD EPYC).", "UppASD, classical Heisenberg Monte Carlo temperature scan with the model's ground state (2 spins and 78 couplings per cell, supercells of some thousands of spins): 28 s on 16 vCPUs (AMD EPYC).", "Together these used 74 vCPU-minutes."]}}